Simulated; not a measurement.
{"material": "GaN with Mg on 6.25% of the cation sites and compensating vacancies on 2.08% of the N sites, stress-free", "series": ["Wurtzites with 3 Mg on cation sites and 1 anion vacancy, in a cell of 48 formula units, stress-free: the host changes", "GaN with 3 X on cation sites and 1 anion vacancy, in a cell of 48 formula units, stress-free: the element X changes", "GaN with 3n Mg on cation sites and n anion vacancies, in a cell of 48 formula units, stress-free: the number n changes"], "method": "Plane-wave PAW DFT in our DFT code, with static nuclei, in a neutral periodic cell of 48 formula units, Ga45Mg3N47. Structures were searched with the learned potential PET-MAD, which also proposed the steps, and relaxed on r²SCAN+rVV10's forces at the k-point (¼, ¼, ¼). Values in r²SCAN, PBEsol and LDA are each relaxed again in that functional, on its own lattice, and HSE06's are single points on the r²SCAN+rVV10 structures. Energies, gaps and charges are taken on four k-points that include Γ, after a search for lower electronic states, which also tries spin in the main method, and in the others if the gap is narrow. A gap is between the last filled and the first empty level there, a defect's included. The smooth cutoff is centred at 570 eV, or 510 eV in HSE06. The cell's size and c/a are free, and it keeps its hexagonal or cubic shape. The cations are in one fixed quasi-random arrangement. Coordinations are Hoppe's effective ones, with their weighted bond lengths. PET-MAD tried each compensating vacancy or guest anion on each site in turn, separately in each stress-free phase. The layered structure is the wurtzite's own cell, relaxed with each column's mean buckling held at zero, so it needn't be a minimum. Rock salt and zinc blende have a quasi-random arrangement of their own. Two cells' levels are lined up by the mean electrostatic potential at their N atoms. There is no vibrational, surface or interface energy.", "known_errors": ["The checks against measurements give mean differences, for r²SCAN+rVV10 unless another method is named. Our marks were set beforehand. A value's is in brackets, and changes between compositions or stresses have to be within 50% of their size, with 80% going the right way.", "The lattice constant a, against AlScN and GaScN films: 0.8% off on 13 values (mark 1%); the changes are 31% off; 9 of 9 go the right way. This met our marks.", "The ratio c/a, against AlScN, AlBN, GaScN and ZnMgO films: 0.9% off on 20 values (mark 1.5%); the changes are 33% off; 12 of 12 go the right way. This met our marks.", "The HSE06 gap, against AlScN, AlBN, AlYN and ZnMgO films: 12% off on 13 values (mark 10%); the changes are 39% off; 7 of 8 go the right way. This missed our marks.", "The dopant's share past which rock salt is lower than wurtzite, against where it first appears in films: 33% off on 4 values (mark 25%). This missed our marks. It's 49% against 35 to 40% in AlScN, 37% against 58% in ZnMgO, and 19% against 30% in AlCrN.", "Other dopants weren't checked, nor the effects of vacancies or strain.", "VASP's r²SCAN+rVV10 differs by 1% on 7 energies (of 339 meV per formula unit on average).", "In undoped crystals, on 33 energies (of 350 meV per formula unit on average), the differences from the RPA are 3% for r²SCAN+rVV10, 5% for r²SCAN, 9% for PBEsol, 6% for LDA and 4% for HSE06.", "A doped cell's stress-free phases are searched twice, the second time harder. So a lower form may remain.", "Another quasi-random arrangement of the dopants changed 36 energies between phases by 5% on average, and 27 meV per formula unit at most."], "energy_over_the_wurtzite_phase_meV_per_formula_unit": {"layered hexagonal (held flat)": {"r²SCAN+rVV10": 419.6, "r²SCAN": 427.6, "PBEsol": 400.8, "LDA": 416.1, "HSE06": 424.9, "methods_agree_on_the_sign": "yes"}, "rock salt": {"r²SCAN+rVV10": 734.4, "r²SCAN": 788.7, "PBEsol": 706.8, "LDA": 720.6, "HSE06": 799.0, "methods_agree_on_the_sign": "yes"}, "zinc blende": {"r²SCAN+rVV10": 14.7, "r²SCAN": 15.3, "PBEsol": 11.7, "LDA": 10.6, "HSE06": 19.7, "methods_agree_on_the_sign": "yes"}}, "lowest_of_these": {"r²SCAN+rVV10": "wurtzite", "r²SCAN": "wurtzite", "PBEsol": "wurtzite", "LDA": "wurtzite", "HSE06": "wurtzite"}, "changes": {"from": "GaN, stress-free", "the layered hexagonal (held flat) phase's energy over the wurtzite phase's, in meV per formula unit": {"r²SCAN+rVV10": -70.6, "r²SCAN": -67.8, "PBEsol": -67.3, "LDA": -70.9, "HSE06": -64.8, "methods_agree_on_the_sign": "yes"}, "the rock salt phase's energy over the wurtzite phase's, in meV per formula unit": {"r²SCAN+rVV10": -156.9, "r²SCAN": -158.4, "PBEsol": -153.7, "LDA": -160.0, "HSE06": -156.1, "methods_agree_on_the_sign": "yes"}, "the zinc blende phase's energy over the wurtzite phase's, in meV per formula unit": {"r²SCAN+rVV10": 1.0, "r²SCAN": 1.3, "PBEsol": 0.1, "LDA": -0.2, "HSE06": 0.8, "methods_agree_on_the_sign": "too close to tell"}, "the wurtzite phase's gap, in eV": {"r²SCAN+rVV10": -1.24, "r²SCAN": -1.13, "PBEsol": -1.01, "LDA": -1.26, "HSE06": -1.4, "methods_agree_on_the_sign": "yes"}, "the wurtzite phase's last filled and first empty levels, in eV": {"HSE06": [-0.06, -1.46]}}, "phases": {"wurtzite": {"search": "PET-MAD relaxed 91 starts, of which 91 kept this phase, and r²SCAN+rVV10 refined 11.", "r²SCAN+rVV10": {"a_A": 3.196, "c_A": 5.187, "c_over_a": 1.623, "mean_u": 0.3769, "least_and_most_buckling_of_a_column_A": [0.44, 0.71], "volume_per_cation_site_A3": 22.95, "by_element": {"Ga": {"coordination": 3.9, "bond_A": 1.941, "bader_charge_e": 1.65}, "Mg": {"coordination": 3.6, "bond_A": 2.019, "bader_charge_e": 1.69}, "N": {"coordination": 4.0, "bond_A": 1.945, "bader_charge_e": -1.69}}}, "r²SCAN": {"a_A": 3.203, "c_A": 5.198}, "PBEsol": {"a_A": 3.202, "c_A": 5.199}, "LDA": {"a_A": 3.172, "c_A": 5.153}, "gap_eV": {"r²SCAN+rVV10": 1.13, "r²SCAN": 1.23, "PBEsol": 0.88, "LDA": 0.87, "HSE06": 1.86}, "lowest_sites_found": [{"what": "anion vacancy", "bonded_sites": ["Ga", "Ga", "Ga", "Mg"], "nearest_dopant_A": 2.0}]}, "layered hexagonal (held flat)": {"r²SCAN+rVV10": {"a_A": 3.334, "c_A": 4.622, "c_over_a": 1.386, "mean_u": 0.5, "least_and_most_buckling_of_a_column_A": [0.0, 0.0], "volume_per_cation_site_A3": 22.25, "by_element": {"Ga": {"coordination": 3.7, "bond_A": 1.953, "bader_charge_e": 1.69}, "Mg": {"coordination": 4.1, "bond_A": 2.059, "bader_charge_e": 1.7}, "N": {"coordination": 3.8, "bond_A": 1.957, "bader_charge_e": -1.73}}}, "r²SCAN": {"a_A": 3.336, "c_A": 4.657}, "PBEsol": {"a_A": 3.339, "c_A": 4.645}, "LDA": {"a_A": 3.31, "c_A": 4.596}, "gap_eV": {"r²SCAN+rVV10": 0.9, "r²SCAN": 0.92, "PBEsol": 0.57, "LDA": 0.66, "HSE06": 1.59}, "last_filled_and_first_empty_levels'_shifts_from_the_wurtzite_phase_eV": {"HSE06": [0.51, 0.24]}}, "rock salt": {"search": "PET-MAD relaxed 91 starts, of which 91 kept this phase, and r²SCAN+rVV10 refined 8.", "r²SCAN+rVV10": {"a_A": 4.221, "volume_per_cation_site_A3": 18.8, "by_element": {"Ga": {"coordination": 5.8, "bond_A": 2.098, "bader_charge_e": 1.74}, "Mg": {"coordination": 5.9, "bond_A": 2.188, "bader_charge_e": 1.72}, "N": {"coordination": 5.9, "bond_A": 2.103, "bader_charge_e": -1.78}}}, "r²SCAN": {"a_A": 4.23}, "PBEsol": {"a_A": 4.233}, "LDA": {"a_A": 4.194}, "gap_eV": {"r²SCAN+rVV10": 1.0, "r²SCAN": 1.01, "PBEsol": 0.56, "LDA": 0.56, "HSE06": 1.69}, "last_filled_and_first_empty_levels'_shifts_from_the_wurtzite_phase_eV": {"HSE06": [0.18, 0.01]}, "lowest_sites_found": [{"what": "anion vacancy", "bonded_sites": ["Ga", "Ga", "Ga", "Ga", "Ga", "Ga"], "nearest_dopant_A": 4.7}]}, "zinc blende": {"search": "PET-MAD relaxed 91 starts, of which 91 kept this phase, and r²SCAN+rVV10 refined 8.", "r²SCAN+rVV10": {"a_A": 4.511, "volume_per_cation_site_A3": 22.95, "by_element": {"Ga": {"coordination": 3.9, "bond_A": 1.943, "bader_charge_e": 1.64}, "Mg": {"coordination": 3.3, "bond_A": 1.996, "bader_charge_e": 1.67}, "N": {"coordination": 4.0, "bond_A": 1.946, "bader_charge_e": -1.68}}}, "r²SCAN": {"a_A": 4.521}, "PBEsol": {"a_A": 4.519}, "LDA": {"a_A": 4.477}, "gap_eV": {"r²SCAN+rVV10": 0.99, "r²SCAN": 1.09, "PBEsol": 0.72, "LDA": 0.73, "HSE06": 1.68}, "last_filled_and_first_empty_levels'_shifts_from_the_wurtzite_phase_eV": {"HSE06": [0.07, -0.11]}, "lowest_sites_found": [{"what": "anion vacancy", "bonded_sites": ["Ga", "Ga", "Mg", "Mg"], "nearest_dopant_A": 2.0}]}}, "r²SCAN+rVV10_structure_of_the_wurtzite_phase": {"cell_A": [[9.589, 0.0, 0.0], [0.0, 11.073, 0.0], [0.0, 0.0, 10.374]], "fractional_positions": {"Ga": "0.0012 0.0012 0.0004; 0.1672 0.2507 0.9990; 0.0018 0.1674 0.2483; 0.1661 0.4171 0.2496; 0.0061 0.0033 0.4998; 0.1689 0.2525 0.4998; 0.0013 0.1677 0.7500; 0.1679 0.4167 0.7501; 0.0001 0.4991 0.0004; 0.1663 0.7500 0.0009; 0.9993 0.6669 0.2470; 0.1656 0.9157 0.2495; 0.9994 0.4977 0.5026; 0.1650 0.7506 0.4998; 0.0022 0.6642 0.7523; 0.1680 0.9177 0.7514; 0.3326 0.0010 0.0007; 0.4996 0.2507 0.0003; 0.3321 0.1685 0.2492; 0.5001 0.4146 0.2470; 0.4970 0.2449 0.5008; 0.3346 0.1644 0.7495; 0.3343 0.4988 0.0011; 0.4960 0.7514 0.9984; 0.3325 0.6672 0.2469; 0.4993 0.9163 0.2470; 0.3306 0.4996 0.5024; 0.4684 0.7665 0.5124; 0.3287 0.6638 0.7516; 0.4986 0.9207 0.7530; 0.6668 0.0009 0.0006; 0.8334 0.2488 0.9996; 0.6665 0.1661 0.2490; 0.8332 0.4141 0.2474; 0.6671 0.9998 0.5016; 0.8355 0.2443 0.5004; 0.6649 0.1667 0.7496; 0.8358 0.4162 0.7517; 0.6651 0.4955 0.0006; 0.8363 0.7522 0.9995; 0.8355 0.9184 0.2474; 0.6674 0.4674 0.5119; 0.8659 0.7685 0.5123; 0.6671 0.6666 0.7512; 0.8341 0.9211 0.7528", "Mg": "0.3316 0.0038 0.4970; 0.4970 0.4155 0.7508; 0.6660 0.6673 0.2154", "N": "0.0014 0.0021 0.1880; 0.1659 0.2518 0.1868; 0.0022 0.1675 0.4374; 0.1643 0.4190 0.4377; 0.0006 0.0008 0.6882; 0.1671 0.2502 0.6884; 0.0003 0.1669 0.9378; 0.1663 0.4173 0.9387; 0.9990 0.4999 0.1890; 0.1657 0.7487 0.1886; 0.9962 0.6633 0.4379; 0.1595 0.9113 0.4354; 0.9999 0.4994 0.6894; 0.1644 0.7509 0.6880; 0.0001 0.6660 0.9386; 0.1659 0.9160 0.9402; 0.3319 0.0012 0.1899; 0.5001 0.2477 0.1889; 0.3317 0.1757 0.4336; 0.4991 0.4185 0.4379; 0.3327 0.9979 0.6940; 0.5003 0.2425 0.6853; 0.3330 0.1670 0.9392; 0.4989 0.4163 0.9459; 0.3327 0.5000 0.1907; 0.4901 0.7541 0.1849; 0.3322 0.6660 0.4373; 0.5109 0.9107 0.4344; 0.3256 0.5038 0.6858; 0.4991 0.7498 0.6910; 0.3313 0.6661 0.9382; 0.5005 0.9177 0.9400; 0.6674 0.9997 0.1886; 0.8345 0.2477 0.1881; 0.6673 0.1655 0.4378; 0.8350 0.4135 0.4374; 0.6678 0.9987 0.6891; 0.8334 0.2498 0.6882; 0.6667 0.1665 0.9383; 0.8338 0.4158 0.9386; 0.6677 0.4914 0.1893; 0.8419 0.7556 0.1870; 0.8344 0.9195 0.4378; 0.6748 0.5047 0.6861; 0.8345 0.7521 0.6904; 0.6670 0.6668 0.9411; 0.8340 0.9181 0.9388"}}, "run_times": ["one phase's search with PET-MAD, and its r²SCAN+rVV10 relaxations in our DFT code, 6 runs (95 atoms): 387 to 545 s each on 8 vCPUs (AMD EPYC, Intel Xeon).", "one route's r²SCAN+rVV10 relaxations and elastic bands in our DFT code, with starts and steps from PET-MAD (95 atoms): 973 s on 8 vCPUs (AMD EPYC).", "r²SCAN+rVV10 single points in our DFT code, with a search for lower electronic states and Bader charges (95 atoms): 1,735 s on 8 vCPUs (Intel Xeon).", "the phases, bands and saddle relaxed again in r²SCAN, in our DFT code, with steps from PET-MAD (95 atoms): 732 s on 8 vCPUs (AMD EPYC).", "r²SCAN single points in our DFT code, with a search for lower electronic states (95 atoms): 442 s on 8 vCPUs (Intel Xeon).", "the phases, bands and saddle relaxed again in PBEsol, in our DFT code, with steps from PET-MAD (95 atoms): 374 s on 8 vCPUs (Intel Xeon).", "PBEsol single points in our DFT code, with a search for lower electronic states (95 atoms): 358 s on 8 vCPUs (Intel Xeon).", "the phases, bands and saddle relaxed again in LDA, in our DFT code, with steps from PET-MAD (95 atoms): 523 s on 8 vCPUs (Intel Xeon).", "LDA single points in our DFT code, with a search for lower electronic states (95 atoms): 759 s on 8 vCPUs (Intel Xeon).", "HSE06 single points in our DFT code, with a search for lower electronic states (95 atoms): 5,400 s on 16 vCPUs (AMD EPYC)."]}